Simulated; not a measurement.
{"fragment": "Ru(chd)", "formula": "RuC6H8", "abbreviations": {"chd": "1,3-cyclohexadiene, C6H8"}, "face": "CsCl-type RuSi(110)", "about": "Part of a network of reactions for the thermal atomic layer deposition of RuSi on itself. The slab was cut from the crystal at rev-vdW-DF2's lattice (a = 2.931 Å), and is 6.3 Å thick, with its lowest 50% of atoms held and Ru and Si outermost. In rev-vdW-DF2 it had the lowest surface energy of 8 endings of 5 low-index faces that aren't polar, each in its smallest cell, at chemical potentials midway between those of the film's equilibria with its two neighbouring solids. In rev-vdW-DF2's tests of this slab with Cl, CO and an adatom, a finer k-mesh than the energies' moved an energy of adsorption by up to 0.03 eV (1.5%), a wider cell (where the site was the same) by 0.02 eV (1.1%), and more held layers by 0.04 eV (2.2%), where the percentages are of those energies' mean size. The film is taken to be this form of the crystal, though it may grow in another, or be amorphous.", "method": "Plane-wave PAW DFT. rev-vdW-DF2 made the structures and vibrations, from starts that learned potentials proposed, and r²SCAN+rVV10, optB88-vdW and RPBE are single points on those structures. optB88-vdW is close kin to rev-vdW-DF2, so their agreement shows little, and RPBE has no dispersion, so it binds large fragments too weakly. A star marks what is adsorbed. Each fragment is alone in its cell on a clean face, where a film that grows is crowded and rough. Energies are electronic, with no zero-point energy unless they say so. The slab is Ru32Si32, with its lowest 32 atoms held, in a cell of 0.97 nm² by 25 Å, with a dipole correction. Its k-mesh is 2×2 shifted for structures and 3×3 for energies, which are extrapolated from a Gaussian smearing of 0.2 eV. Each energy had a search for lower electronic states. rev-vdW-DF2's also tested for a magnet, and the other methods have spin only where it found one. Free molecules and solids were relaxed in rev-vdW-DF2 too, in cells and meshes of their own, and each method has one cutoff for them and the slab. Atoms count as bonded within 1.22 times the sum of their covalent radii plus 0.1 Å, and hollows of different stacking aren't told apart. Wavenumbers are with the slab held still, so by the reduced mass the stretch of a bond to one of its atoms is too low, by up to about half where that atom is much the lighter.", "search": "The learned potential PET-MAD relaxed 112 starts, which were made by docking it at random sites. It then tried 96 changes to the lowest. Another learned potential relaxed 144 more starts. DFT relaxed 4 of the proposed structures.", "known_errors": ["Against 9 binding energies of H, O and small molecules on Ru, Rh and Ir, derived from measurements, the mean absolute error was 0.33 eV (29% of the mean size) in rev-vdW-DF2, 0.49 (43%) in r²SCAN+rVV10, 0.33 (29%) in optB88-vdW and 0.29 (25%) in RPBE. In rev-vdW-DF2, all of them were too strong. RPBE's error is mostly that of NH₃ and two alkanes, which it binds too weakly or not at all. In rev-vdW-DF2, 7 differences between them of over 0.2 eV (0.61 on average) were 25% off, and 100% had the right sign. So rev-vdW-DF2 missed our pass mark (0.2 eV and 25%, with differences under 50% off and 85% right in sign). Trends between faces are barely tested. No measured case had a halogen, a precursor or a large ligand, or was on Mo or a compound.", "In all 26 whole reactions that were checked against tabulated enthalpies (of metal halides, carbonyls and RuO₄), all four methods put the way from the gaseous precursor to the film too far uphill, by a mean 1.6 to 1.9 eV a molecule (47% to 57% of the mean size). Their spread doesn't show this error, and how it's shared among the steps is unknown.", "A random 75 early fragments were searched again, about three times as hard and from another seed. In rev-vdW-DF2 that found a state over 0.1 eV lower (3% of a mean formation energy) in 6 of them, by at most 0.8 eV. The larger ones among them had had about 50 to 65 starts on PET-MAD, where later ones have 112."], "first_starts_that_became_something_else_on_PET-MAD": {"RuH(cyclo[CCH2CH2CHCHCH])*": 1}, "formation_energy_eV": {"reaction": "Ru(solid) + 6 CH4(g) → Ru(chd)* + 8 H2(g)", "rev-vdW-DF2": 5.84, "r²SCAN+rVV10": 6.43, "optB88-vdW": 5.77, "RPBE": 7.37, "range": "1.60 eV, 25% of their mean size (0.66 eV without RPBE)", "signs": "agree"}, "in_rev-vdW-DF2": {"bonded": "Ru to 2 Ru and 2 Si", "bonds_to_the_slab_Å": {"Ru1–Si(s)": [2.31, 2.4], "Ru1–Ru(s)": [2.49, 3.04]}, "own_bonds_Å": {"Ru1–C2": 2.24, "Ru1–C4": 2.19, "C2–C4": 1.42, "Ru1–C6": 2.17, "C4–C6": 1.43, "C6–C8": 1.51, "C8–C11": 1.54, "Ru1–C14": 2.23, "C2–C14": 1.42, "C11–C14": 1.51}, "bader_charge_e": -0.2, "bader_charges_e": {"Ru1": -0.09, "C2": -0.08, "C4": -0.1, "C6": -0.11, "C8": 0.06, "C11": 0.05, "C14": -0.1}, "work_function_eV": {"clean": 5.14, "with_it": 4.22}, "d_band_centre_of_the_bonded_atoms_when_clean_eV": -1.33, "largest_move_of_a_slab_atom_Å": 0.27, "wavenumbers_cm-1": "40 53 65 107 132 141 150 257 320 371 396 511 534 578 765 803 808 832 867 897 907 974 989 1000 1061 1104 1128 1160 1217 1246 1302 1321 1385 1409 1418 1442 1448 2893 2906 2945 2981 3032 3057 3078 3089", "poses_and_their_eV_above_it_on_the_structures_mesh": [["Ru to 2 Ru and 2 Si", 0.0], ["Ru to 2 Ru and 2 Si", 0.06]], "structure_Å": "Ru1 0.00 0.00 1.65; C2 -1.17 1.04 3.25; H3 -1.78 1.91 3.01; C4 0.22 1.17 3.49; H5 0.71 2.15 3.46; C6 0.94 -0.06 3.61; H7 2.04 0.00 3.61; C8 0.33 -1.23 4.35; H9 0.42 -1.05 5.44; H10 0.91 -2.14 4.14; C11 -1.15 -1.42 3.96; H12 -1.28 -2.37 3.40; H13 -1.79 -1.51 4.86; C14 -1.66 -0.29 3.11; H15 -2.68 -0.40 2.73; Si(s) -1.36 -1.16 0.05; Si(s) 0.54 1.61 0.09; Ru(s) -2.04 1.36 -0.13; Ru(s) 1.36 -1.09 -0.13"}, "run_times": ["a search for a fragment's poses with the learned potential PET-MAD (79 atoms): 703 s on 16 vCPUs (AMD EPYC).", "relaxations with a learned potential, and not DFT (79 atoms): 23 s on one shared H100.", "rev-vdW-DF2 relaxation of a slab, 5 runs (64 to 79 atoms): 22 to 1,148 s each on 16 vCPUs (AMD EPYC, Intel Xeon).", "rev-vdW-DF2 single point on a slab, with a search for lower electronic states, 3 runs (64 to 79 atoms): 13 to 202 s each on 16 vCPUs (AMD EPYC).", "r²SCAN+rVV10 single point on a slab, with a search for lower electronic states, 2 runs (64 to 79 atoms): 79 to 118 s each on 16 vCPUs (AMD EPYC).", "optB88-vdW single point on a slab, with a search for lower electronic states, 2 runs (64 to 79 atoms): 22 to 35 s each on 16 vCPUs (AMD EPYC).", "RPBE single point on a slab, with a search for lower electronic states, 2 runs (64 to 79 atoms): 19 to 22 s each on 16 vCPUs (AMD EPYC).", "rev-vdW-DF2 force constants of an adsorbate by finite differences in the DFT code, 3 runs (79 atoms): 284 to 374 s each on 16 vCPUs (AMD EPYC)."]}